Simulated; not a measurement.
{"formula": "EuGeSbO6", "space_group": "P312", "property": "magnetic ground state among collinear orders", "method": {"name": "r²SCAN", "program": "dft", "known_error": "On compounds whose moments are Eu's in our tests, it told rightly whether a magnet has a net moment or is an antiferromagnet in 40 of 65, gave a net moment to 25 of the 51 antiferromagnets, and gave moments to all 6 that have no magnetic order. Its competing phases and elements may have used any of our builds. Put on one zero, their energies agreed within 0.13 meV per atom in nine of ten, but about one magnetic run in fifty ended in another state."}, "notes": ["The moments are spins alone, and a site's is that within a sphere whose radius is about 0.4 of its atom's shortest bond.", "The values with spin–orbit coupling rest on a further run, with no atom moved and the spins started along c. All the others leave it out.", "r²SCAN puts Eu's filled 4f levels too high, which narrows the gap of a compound of divalent Eu or closes it, and its volume can be 5% too small. It also binds trivalent Eu too weakly, by about 0.6 eV for each Eu atom beyond its usual error, in our test against measurement.", "Beside the open 4f shell of trivalent Ce, Eu or Yb, the gap in r²SCAN usually opens at the 4f levels, and was 4 to 8 times too narrow in our tests on five oxides."], "caution": "Some of these results are doubtful; see the notes after them.", "values": {"magnetic_order": "ferromagnetic", "kind_of_order_is_decided_in_this_method": false, "net_moment_μB_per_formula_unit": 6.0, "magnetisation_T": 0.62, "site_moments_μB": {"Eu": 5.97}, "with_spin_orbit": {"sizes_of_spin_moments_μB": {"Eu": 5.94}, "net_spin_moment_μB_per_formula_unit": 5.98}, "without_it_on_the_same_k_points": {"sizes_of_spin_moments_μB": {"Eu": 5.97}, "net_spin_moment_μB_per_formula_unit": 6.0}, "list_of_orders_from_another_structure_or_filling": [{"order": "parallel spins", "energy_meV_per_magnetic_atom": 0}, {"order": "spins opposed in all of the Eu–Eu pairs at 5.03 Å, none at 5.07 Å and all at 5.11 Å", "energy_meV_per_magnetic_atom": 1.0}, {"order": "spins opposed in none of the Eu–Eu pairs at 5.03 Å, all at 5.07 Å and half at 5.11 Å", "energy_meV_per_magnetic_atom": 1.6}, {"order": "spins opposed in none of the Eu–Eu pairs at 5.03 Å, none at 5.07 Å and all at 5.11 Å", "energy_meV_per_magnetic_atom": 1.6}]}, "structure": {"cell": {"a": 5.097, "c": 5.025}, "sites": [["Eu", "1a", 0, 0, 0], ["Ge", "1d", "1/3", "2/3", 0.5], ["Sb", "1f", "2/3", "1/3", 0.5], ["O", "6l", 0.0118, 0.3737, 0.7137]], "relaxed_in": "r²SCAN", "starting_structure": "a guess, made by putting other elements into another crystal's structure, and relaxing or resizing it with learned potentials"}, "ground_state": {"method": "r²SCAN", "program": "dft", "energy_above_hull_meV_per_atom": 0}, "notes_on_the_results": {"notes": ["By their coarse meshes of k-points, the list's energies can be several meV off.", "The runs in the list of orders had another structure, spin state or filling of the orbitals than the ground state, so their energies don't measure the coupling of its spins.", "Its Eu has a moment of about 6 μB, which marks it as trivalent, or nearly so. The real trivalent ion has no moment in its ground state, since its orbital moment, which is left out here, cancels its spin. r²SCAN also puts its one empty majority-spin 4f level at or just above the Fermi level, which closes any real gap or makes it far too narrow.", "The magnetic order is undecided, since the lowest states are too close to rank with confidence. One of them has opposed spins and no net moment, and the values are for another.", "This is the lowest state found from 12 collinear starts. The list's distances and energies, per Eu, are from rougher runs with fewer k-points, on one structure close to the final one. With the two compared states relaxed and with the full k-points, the best other state lies 1.0 meV per Eu higher. In the rougher runs, an opposed order at +1.6 meV per Eu has a gap in r²SCAN that is 0.14 eV wider than parallel spins'. The list leaves out further states, from +2.0 up.", "Parallel spins gain 168 meV per Eu on leaving the crystal's symmetry, under which the electrons share a degenerate level's orbitals equally. That comes from filling some of those orbitals rather than others, together with the distortion, and mostly from the filling if the atoms hardly move.", "Spin–orbit coupling, which the search of orders leaves out, splits an f shell's levels by itself, so the real crystal may gain nothing by distorting.", "A distortion to a lower symmetry strains the crystal by up to 0.6% and shifts atoms by up to 0.01 Å, which is averaged out in the structure that is given."]}}